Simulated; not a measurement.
{"series": "Ions by the loss of Cp from HfCp2Hₙ, in the gas", "what_changes": "the number of H ligands, n", "about": "These values are gathered from the members' own records, and the series may have further members that aren't given here. A pair of members is compared in the methods that have both. The methods disagree on it if two put it in opposite orders, each by more than any stated margin, and it's otherwise too close to tell if one is within that margin. Signs are counted likewise. A percentage is null where the mean size is within the margin. Agreement between methods doesn't show that they're right.", "quantities": [{"quantity": "the threshold at 0 K of dissociative attachment, with the electron on what is lost, in eV", "methods_and_checks": ["A threshold is the least energy that an electron has to bring for the parts at rest, with no barrier or resonance calculated, and a negative one means that the step gives out energy. Single points in PySCF, in a triple-zeta basis with diffuse functions (quadruple zeta for CCSD(T)), on ωB97X-D3(BJ) structures, with a shared spin–orbit shift and, unless the value is vertical, zero-point energy. A member may never have been made. Each ion has the lowest form that any start reached. Other isomers weren't searched for, and may lie lower. Thresholds of attachment aren't checked against measurements."], "members": [{"member": "e⁻ + HfCp2 → HfCp + Cp⁻", "note": "The singlet of HfCp2 lies too close to its triplet to be sure of its spin. In the reference determinant of B2GP-PLYP-D3(BJ), HfCp is a mixture of spins (⟨S²⟩ is 1.14, against 0.75 for a pure doublet), which makes B2GP-PLYP-D3(BJ) less sure.", "ωB97M-V": 2.73, "PBE0-D3(BJ)": 2.91, "r²SCAN-D4": 2.96, "B2GP-PLYP-D3(BJ)": 2.94}, {"member": "e⁻ + HfCp2H → HfCpH + Cp⁻", "note": "The methods disagree on the spin of HfCpH: the triplet is lower in r²SCAN-D4, by up to 0.05 eV. The relaxed HfCpH is taken as the singlet in every method. In ωB97M-V, HfCpH is a mixture of spins (⟨S²⟩ is 0.52, against 0.00 for a pure singlet), and no energy is corrected for that. Its own record has more doubts.", "ωB97M-V": 3.08, "PBE0-D3(BJ)": 3.13, "r²SCAN-D4": 3.14, "B2GP-PLYP-D3(BJ)": 3.24}, {"member": "e⁻ + HfCp2H2 → HfCpH2 + Cp⁻", "ωB97M-V": 3.13, "PBE0-D3(BJ)": 3.08, "r²SCAN-D4": 3.03, "B2GP-PLYP-D3(BJ)": 3.25}], "agreement": {"margin": 0.05, "all methods": {"on_each_member's_sign": {"agree": 3, "disagree": 0}, "on_each_pair's_order": {"agree": 2, "disagree": 0, "too_close_to_tell": 1}}, "PBE0-D3(BJ) against ωB97M-V": {"on_each_member's_sign": {"agree": 3, "disagree": 0}, "on_each_pair's_order": {"agree": 2, "disagree": 0, "too_close_to_tell": 1}, "mean_difference": 0.06, "mean_absolute_difference_as_percent_of_the_mean_size": 3.1, "mean_absolute_difference_in_changes_between_members_as_percent_of_their_mean_size": 57.5}, "r²SCAN-D4 against ωB97M-V": {"on_each_member's_sign": {"agree": 3, "disagree": 0}, "on_each_pair's_order": {"agree": 2, "disagree": 0, "too_close_to_tell": 1}, "mean_difference": 0.0633, "mean_absolute_difference_as_percent_of_the_mean_size": 4.4, "mean_absolute_difference_in_changes_between_members_as_percent_of_their_mean_size": 82.5}, "B2GP-PLYP-D3(BJ) against ωB97M-V": {"on_each_member's_sign": {"agree": 3, "disagree": 0}, "on_each_pair's_order": {"agree": 2, "disagree": 0, "too_close_to_tell": 1}, "mean_difference": 0.163, "mean_absolute_difference_as_percent_of_the_mean_size": 5.5, "mean_absolute_difference_in_changes_between_members_as_percent_of_their_mean_size": 22.5}}}, {"quantity": "the threshold at 0 K of dissociative ionisation, in eV", "methods_and_checks": ["A threshold is the least energy that an electron has to bring for the parts at rest, with no barrier or resonance calculated, and a negative one means that the step gives out energy. Single points in PySCF, in a triple-zeta basis with diffuse functions (quadruple zeta for CCSD(T)), on ωB97X-D3(BJ) structures, with a shared spin–orbit shift and, unless the value is vertical, zero-point energy. A member may never have been made. Each ion has the lowest form that any start reached. Other isomers weren't searched for, and may lie lower. The check that follows covers only the members that are marked as within it. On 16 measured thresholds of dissociative ionisation (of halomethanes, three hydrides and three carbonyls), ωB97M-V is off by a mean of 0.25 eV (2.1%), which passes the limit of 3% that was set beforehand, as do its trends."], "members": [{"member": "e⁻ + HfCp2 → HfCp⁺ + Cp + 2 e⁻", "note": "The methods disagree on the spin of HfCp⁺: the triplet is lower in PBE0-D3(BJ) and r²SCAN-D4, by up to 0.08 eV. The relaxed HfCp⁺ is taken as the singlet in every method. The singlet of HfCp2 lies too close to its triplet to be sure of its spin. Its own record has more doubts.", "ωB97M-V": 10.48, "PBE0-D3(BJ)": 10.55, "r²SCAN-D4": 10.55, "B2GP-PLYP-D3(BJ)": 10.71}, {"member": "e⁻ + HfCp2H → HfCpH⁺ + Cp + 2 e⁻", "ωB97M-V": 11.1, "PBE0-D3(BJ)": 10.95, "r²SCAN-D4": 10.95, "B2GP-PLYP-D3(BJ)": 11.22}, {"member": "e⁻ + HfCp2H2 → HfCpH2⁺ + Cp + 2 e⁻", "ωB97M-V": 11.24, "PBE0-D3(BJ)": 11.11, "r²SCAN-D4": 11.12, "B2GP-PLYP-D3(BJ)": 11.41}], "agreement": {"margin": 0.05, "all methods": {"on_each_member's_sign": {"agree": 3, "disagree": 0}, "on_each_pair's_order": {"agree": 3, "disagree": 0}}, "PBE0-D3(BJ) against ωB97M-V": {"on_each_member's_sign": {"agree": 3, "disagree": 0}, "on_each_pair's_order": {"agree": 3, "disagree": 0}, "mean_difference": -0.07, "mean_absolute_difference_as_percent_of_the_mean_size": 1.1, "mean_absolute_difference_in_changes_between_members_as_percent_of_their_mean_size": 28.9}, "r²SCAN-D4 against ωB97M-V": {"on_each_member's_sign": {"agree": 3, "disagree": 0}, "on_each_pair's_order": {"agree": 3, "disagree": 0}, "mean_difference": -0.0667, "mean_absolute_difference_as_percent_of_the_mean_size": 1.0, "mean_absolute_difference_in_changes_between_members_as_percent_of_their_mean_size": 28.9}, "B2GP-PLYP-D3(BJ) against ωB97M-V": {"on_each_member's_sign": {"agree": 3, "disagree": 0}, "on_each_pair's_order": {"agree": 3, "disagree": 0}, "mean_difference": 0.173, "mean_absolute_difference_as_percent_of_the_mean_size": 1.6, "mean_absolute_difference_in_changes_between_members_as_percent_of_their_mean_size": 14.5}}}, {"quantity": "the threshold at 0 K of dissociative attachment, with the electron on what remains, in eV", "methods_and_checks": ["A threshold is the least energy that an electron has to bring for the parts at rest, with no barrier or resonance calculated, and a negative one means that the step gives out energy. Single points in PySCF, in a triple-zeta basis with diffuse functions (quadruple zeta for CCSD(T)), on ωB97X-D3(BJ) structures, with a shared spin–orbit shift and, unless the value is vertical, zero-point energy. A member may never have been made. Each ion has the lowest form that any start reached. Other isomers weren't searched for, and may lie lower. Thresholds of attachment aren't checked against measurements."], "members": [{"member": "e⁻ + HfCp2 → HfCp⁻ + Cp", "note": "The singlet of HfCp2 lies too close to its triplet to be sure of its spin. In the reference determinant of B2GP-PLYP-D3(BJ), HfCp⁻ is a mixture of spins (⟨S²⟩ is 2.36, against 2.00 for a pure triplet), which makes B2GP-PLYP-D3(BJ) less sure.", "ωB97M-V": 4.28, "PBE0-D3(BJ)": 4.15, "r²SCAN-D4": 4.12, "B2GP-PLYP-D3(BJ)": 4.48}, {"member": "e⁻ + HfCp2H → HfCpH⁻ + Cp", "note": "In the reference determinant of B2GP-PLYP-D3(BJ), HfCpH⁻ is a mixture of spins (⟨S²⟩ is 1.12, against 0.75 for a pure doublet), which makes B2GP-PLYP-D3(BJ) less sure.", "ωB97M-V": 4.56, "PBE0-D3(BJ)": 4.5, "r²SCAN-D4": 4.39, "B2GP-PLYP-D3(BJ)": 4.77}, {"member": "e⁻ + HfCp2H2 → HfCpH2⁻ + Cp", "note": "The methods disagree on the spin of HfCpH2⁻: the triplet is lower in PBE0-D3(BJ) and r²SCAN-D4, by up to 0.13 eV. The relaxed HfCpH2⁻ is taken as the singlet in every method.", "ωB97M-V": 4.54, "PBE0-D3(BJ)": 4.43, "r²SCAN-D4": 4.33, "B2GP-PLYP-D3(BJ)": 4.65}], "agreement": {"margin": 0.05, "all methods": {"on_each_member's_sign": {"agree": 3, "disagree": 0}, "on_each_pair's_order": {"agree": 2, "disagree": 0, "too_close_to_tell": 1}}, "PBE0-D3(BJ) against ωB97M-V": {"on_each_member's_sign": {"agree": 3, "disagree": 0}, "on_each_pair's_order": {"agree": 2, "disagree": 0, "too_close_to_tell": 1}, "mean_difference": -0.1, "mean_absolute_difference_as_percent_of_the_mean_size": 2.2, "mean_absolute_difference_in_changes_between_members_as_percent_of_their_mean_size": 25.0}, "r²SCAN-D4 against ωB97M-V": {"on_each_member's_sign": {"agree": 3, "disagree": 0}, "on_each_pair's_order": {"agree": 2, "disagree": 0, "too_close_to_tell": 1}, "mean_difference": -0.18, "mean_absolute_difference_as_percent_of_the_mean_size": 4.0, "mean_absolute_difference_in_changes_between_members_as_percent_of_their_mean_size": 17.9}, "B2GP-PLYP-D3(BJ) against ωB97M-V": {"on_each_member's_sign": {"agree": 3, "disagree": 0}, "on_each_pair's_order": {"agree": 2, "disagree": 0, "too_close_to_tell": 1}, "mean_difference": 0.173, "mean_absolute_difference_as_percent_of_the_mean_size": 3.9, "mean_absolute_difference_in_changes_between_members_as_percent_of_their_mean_size": 35.7}}}]}